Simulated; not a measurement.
{"formula": "Y3Mn2Fe7", "space_group": "R-3m", "property": "orbital make-up of the electronic states", "method": {"name": "r²SCAN, with Löwdin's projections of the states", "program": "our DFT code", "known_error": "In our tests on 61 crystals, our DFT code and VASP agreed within 0.05 eV on a centre and 1 point on a share nine times in ten, but another choice of orbitals often changes a share by 10 to 60% of itself, and typically moves a centre by 0.1 eV, or by 0.3 for an early metal's d and 0.7 for a metal's p."}, "notes": ["Our DFT code projects the states on free atoms' orbitals, made orthogonal by Löwdin's method, and our own script averages over energy, so counts and shares are approximate.", "A shell's centre is the mean energy of the middle 80% of its filled states, over all its element's atoms, and its marks are the means around their 10% and 90% points. Its count includes its share of the bonds, so a formally empty shell has one too.", "Energies are from the Fermi level, and states are counted down to −12 eV, or −17 for Y 4d. A shell may have gaps between its marks, so its centre is a mean and needn't be a level. Weight in a distant band can pull a mark far out, and the centre too.", "Densities of states are of both spins, and are converged to about 5%, except beside narrow peaks and in dips. Those at the Fermi level are averaged over about 0.1 eV, so beside a steep edge they take in its tail.", "The rest of the states lies in shells that aren't named, such as most elements' outer s, or in no orbital, as between the atoms. Most metals' empty p shells aren't projected on, so their neighbours' counts and shares take in part of that weight.", "The d shell of Y is wide enough to take in part of the neighbours' states, so its weight in the filled states and at the Fermi level can be too high.", "The remaining notes are on the crystal's structure and ground state.", "r²SCAN puts the magnetic metals Cr, Fe and Co too low in energy beside many of their compounds, so one that has been made can seem unstable, most of all where that element is among its competing phases.", "r²SCAN can give a metal moments that are too large, or that the real one lacks, and can choose the wrong order."], "values": {"filled_shells": {"Y 4d": {"electrons_per_atom": 2.4, "centre_eV": -1.85, "lower_mark_eV": -4.1, "upper_mark_eV": -0.3}, "Mn 3d": {"electrons_per_atom": 5.7, "centre_eV": -2.24, "lower_mark_eV": -3.9, "upper_mark_eV": -0.9}, "Fe 3d": {"electrons_per_atom": 6.7, "centre_eV": -2.26, "lower_mark_eV": -3.8, "upper_mark_eV": -0.6}}, "states_at_the_fermi_level_per_eV_per_atom": 0.4, "mean_states_per_eV_per_atom_in_ranges_from_the_fermi_level": {"−1.5 to 0 eV": 1.32, "−0.3 to 0 eV": 0.83, "0 to 0.3 eV": 0.59, "0 to 1.5 eV": 0.75}, "shares_at_the_fermi_level_percent": {"Fe 3d": 48, "Y 4d": 17, "Mn 3d": 9, "the rest": 25}, "states_at_the_fermi_level_per_eV_per_atom_of_its_element": {"Y 4d": 0.28, "Mn 3d": 0.22, "Fe 3d": 0.33}}, "structure": {"cell": {"a": 5.223, "c": 24.939}, "sites": [["Y", "3a", 0, 0, 0], ["Y", "6c", 0, 0, 0.1418], ["Mn", "6c", 0, 0, 0.3327], ["Fe", "3b", 0, 0, 0.5], ["Fe", "18h", 0.1655, 0.8345, 0.4169]], "relaxed_in": "r²SCAN", "starting_structure": "a calculated one from the Alexandria database"}, "ground_state": {"method": "r²SCAN", "program": "our DFT code", "energy_above_hull_meV_per_atom": 82, "magnetic_order": "ferromagnetic"}, "notes_on_the_results": {"notes": ["Within 1.5 eV of the Fermi level the density of states, per eV and atom and averaged over about 0.1 eV, is highest (1.77) at −0.65 eV. Within 1.5 eV of the Fermi level it is lowest (0.40) at the Fermi level."]}, "run_times": {"this_property": ["Our DFT code, r²SCAN single point with density of states (12 atoms, 8×8×8 k-mesh, 15×15×15 k-mesh for the density of states, spin-polarised): 97 s on 16 vCPUs (AMD EPYC)."]}}